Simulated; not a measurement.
{"what": "The passage of one Cs atom through monolayer h-BN with a four-atom hole (one N and its three neighbours) whose 6 rim atoms are replaced by O.", "series": ["Metals through monolayer h-BN with a four-atom hole (one N and its three neighbours) whose 6 rim atoms are replaced by O (the metal changes)", "Cs through openings in monolayer h-BN (the opening changes)"], "method": "Plane-wave PAW DFT in our DFT code, with a smooth cutoff about 540 eV, Gaussian smearing of 0.01 eV, a dipole correction and a search for lower electronic states at each minimum and top. Structures, and every value that names no other method, are from r²SCAN+rVV10 on Γ alone, at its own lattice constant. The values of HSE06+rVV10, rev-vdW-DF2, RPBE are single points at those structures, and not their own minima or saddles. HSE06's rVV10 has our DFT code's own fitted damping. RPBE has no dispersion. The periodic cell is neutral, with one guest, and the sheet free-standing, with no substrate, metal film or field. Energies are static, with no zero-point or thermal terms, and with collinear spin and no spin–orbit coupling.", "search": "The learned potential PET-MAD-S 1.6 proposed the structures: it dropped the atom on up to ten spots of each face (or of one, where they're alike) and put it at 16 random places in the sheet, all within 3.1 Å of the defect's middle, and relaxed 7 ways through, of which 1 had its minima relaxed in DFT. The minima and tops given here were then relaxed in r²SCAN+rVV10, with every atom free and the cell fixed, the tops by a climbing elastic band. The atom was also dropped into the widest channel in r²SCAN+rVV10 itself. The path is the lowest over all those hops, which may be joined through copies by symmetry. Hops that looked far lower than the highest weren't climbed. No path was tried on which the atom stays behind in place of one of the sheet's, so a lower route may exist.", "lab_check": "The barriers are unchecked, as we found no measured one for a metal's passage through a known opening. Against related measurements, mostly on supported sheets or bulk crystals, r²SCAN+rVV10 missed two of our marks. Taking a top under the free atom's energy plus 0.3 eV as passable, it gave 4 of 5 reported outcomes (3 of them inferred with DFT's help), but not the only one that was blocked, Au at bilayer silica. For K on graphene it gave a binding 46% (0.46 eV) stronger, and a height just over 7% lower, than those on graphite, against marks of 25% and 7%. It met our marks on 6 bond lengths in graphene's holes (1.2% off on average; 4 are EXAFS fits of N-doped carbon powders) and on adatoms' sites and magnetism (5 of 6 right, but not Co's site).", "known_errors": "The search can miss a lower path or minimum. A second one, with other random starts and twice the effort, moved 5 of 58 random cases' barriers by over 0.1 eV: one down by 0.4 eV (53%), and four up by 8 to 14%. Another learned potential led DFT to a barrier over 0.1 eV lower in 2 of 27 (by 4 to 5%), and to such a deeper minimum in 1 of 28 (by 7% of its binding). Cells about twice as large moved 10 barriers by 0.05 eV on average (1.5% of their mean, but 45% of the smallest), and their binding energies by up to 7%, though the cases that depend most on the k-mesh weren't among them. In 4 cases VASP, on the same structures, differed by up to 0.02 eV in the barrier (at most 8%) and up to 0.13 eV in the binding energy (29% of that one).", "definitions": "A minimum counts if the guest has pulled none of the sheet's atoms from its place and lies within 3.9 Å of the defect's axis, or else only where no other was found. A landing is the lowest such one that an atom dropped from that side relaxed into, which can lie within the sheet, or at which the proposed paths stopped at over 0.5 Å from the middle on that side, if the way from there has the same top. A barrier is the path's top over that landing, so it leaves out the energy to get away again afterwards. The binding energy is the free atom's and the empty sheet's, less that of the deepest minimum that counts, which needn't lie on the path. A height is over the sheet's middle plane, as that lies about the atom. The solid metal is bcc Cs.", "empty_sheet": {"cell": "B33O6N29", "unstrained_lattice_constant_A": 2.499, "faces_are_alike": true, "widest_straight_channel_radius_to_the_nuclei_A": 2.56, "buckling_A": 0.01, "cell_moment_muB": {"r²SCAN+rVV10": 0.0, "HSE06+rVV10": 0.0, "rev-vdW-DF2": 0.0, "RPBE": 0.0}, "highest_filled_and_lowest_empty_level_from_the_upper_vacuum_eV": {"r²SCAN+rVV10": [-6.24, -0.85], "HSE06+rVV10": [-6.8, -1.04]}, "about": "This is the lowest form that was found from starts near the plain cut. One whose atoms have hopped to other sites could be lower.", "largest_move_as_the_opening_relaxed_A": 0.1}, "free_atom_moment_muB": {"r²SCAN+rVV10": 1.0, "HSE06+rVV10": 1.0, "rev-vdW-DF2": 1.0, "RPBE": 1.0}, "energies": {"barrier_from_above_eV": {"r²SCAN+rVV10": 1.72, "HSE06+rVV10": 1.61, "rev-vdW-DF2": 1.68, "RPBE": 2.05}, "binding_energy_eV": {"r²SCAN+rVV10": 0.93, "HSE06+rVV10": 0.9, "rev-vdW-DF2": 0.94, "RPBE": 0.26}, "top_over_the_free_atom_eV": {"r²SCAN+rVV10": 0.79, "HSE06+rVV10": 0.71, "rev-vdW-DF2": 0.74, "RPBE": 1.8}, "deepest_minimum_over_the_solid_metal_eV": {"r²SCAN+rVV10": -0.15}, "top_over_the_solid_metal_eV": {"r²SCAN+rVV10": 1.57}, "deepest_minimum_over_an_adatom_on_the_perfect_sheet_eV": {"r²SCAN+rVV10": -0.65, "HSE06+rVV10": -0.61, "rev-vdW-DF2": -0.64, "RPBE": -0.35}, "top_over_an_adatom_on_the_perfect_sheet_eV": {"r²SCAN+rVV10": 1.07, "HSE06+rVV10": 0.99, "rev-vdW-DF2": 1.04, "RPBE": 1.7}}, "agreement": {"barrier_from_above": "The 4 functionals span 0.44 eV (26% of r²SCAN+rVV10's value), and agree on the sign.", "binding_energy": "The 4 functionals span 0.68 eV (73% of r²SCAN+rVV10's value), and agree on the sign.", "top_over_the_free_atom": "The 4 functionals span 1.09 eV (138% of r²SCAN+rVV10's value), and agree on the sign."}, "rates": {"about": "log₁₀ of the passages a second of an atom at the upper landing, by Arrhenius's law with an assumed, and not calculated, attempt frequency of 10¹³ per second. It leaves out getting away on the far side, and the atom's leaving by easier ways.", "at_100_C": {"r²SCAN+rVV10": -10.2, "HSE06+rVV10": -8.7, "rev-vdW-DF2": -9.7, "RPBE": -14.7, "spread_in_decades": 5.9}, "at_400_C": {"r²SCAN+rVV10": 0.1, "HSE06+rVV10": 0.9, "rev-vdW-DF2": 0.4, "RPBE": -2.3, "spread_in_decades": 3.3}}, "landing_from_above": {"height_A": 1.88, "nearest_neighbours_A": {"O": [3.15, 3.15, 3.15, 3.15, 3.15, 3.15], "B": [3.51, 3.51, 3.51]}, "guest_hirshfeld_moment_muB": 0.45, "guest_bader_charge_e": 0.54, "largest_move_of_a_sheet_atom_A": 0.12, "cell_moment_muB": {"r²SCAN+rVV10": 1.0, "HSE06+rVV10": 1.0, "rev-vdW-DF2": 0.0, "RPBE": 0.07}, "highest_filled_and_lowest_empty_level_from_the_upper_vacuum_eV": {"r²SCAN+rVV10": [-2.14, -1.71], "HSE06+rVV10": [-2.11, -1.78]}}, "top_of_the_path": {"height_A": 0.05, "nearest_neighbours_A": {"O": [2.67, 2.67, 2.7, 2.7, 2.7, 2.7], "B": [3.05, 3.05, 3.06]}, "guest_hirshfeld_moment_muB": 0.33, "guest_bader_charge_e": 0.7, "largest_move_of_a_sheet_atom_A": 0.62, "cell_moment_muB": {"r²SCAN+rVV10": 1.0, "HSE06+rVV10": 1.0, "rev-vdW-DF2": 0.0, "RPBE": 0.0}, "highest_filled_and_lowest_empty_level_from_the_upper_vacuum_eV": {"r²SCAN+rVV10": [-1.94, -1.53], "HSE06+rVV10": [-1.89, -1.6]}, "energy_of_bending_the_sheet_alone_eV": 0.64}, "path": {"about": "From above to below, in r²SCAN+rVV10. Energies count from the landing from above, and the images' include the smearing's entropy.", "steps": [{"minimum_eV": 0.0, "height_A": 1.88, "nearest_neighbours_A": {"O": [3.15, 3.15, 3.15, 3.15, 3.15, 3.15], "B": [3.51, 3.51, 3.51]}}, {"hop": "climbed", "top_eV": 1.72, "images_height_A": [1.88, 1.82, 1.11, 0.05, -1.2, -1.85, -1.88], "images_eV": [0.0, 0.07, 0.66, 1.72, 0.56, 0.05, 0.0], "images_cell_moment_muB": [1.0, 1.0, 1.0, 1.0, 1.0, 1.0, 1.0]}, {"minimum_eV": 0.0, "height_A": -1.88, "nearest_neighbours_A": {"O": [3.15, 3.15, 3.15, 3.15, 3.15, 3.15], "B": [3.51, 3.51, 3.51]}}], "crosses_this_far_from_the_axis_A": 0.0}, "structures": {"about": "Cartesian positions in Å, from r²SCAN+rVV10, of the guest and of 24 of the sheet's atoms about its way.", "cell": [[14.996, 0.0, 0.0], [-7.498, 12.987, 0.0], [0.0, 0.0, 14.0]], "empty": ["B -2.44 2.88 0.00", "O -1.20 2.26 0.00", "B 1.28 -3.55 0.00", "N 2.50 -4.32 0.00", "O 1.35 -2.17 0.00", "O 2.56 -0.09 0.00", "B 0.00 2.93 0.00", "O 1.20 2.26 0.00", "N 0.00 4.36 0.00", "B 2.53 -1.46 0.00", "N 3.78 -2.18 0.00", "B 3.71 0.67 0.00", "N 4.99 -0.01 0.00", "B 2.44 2.88 0.00", "N 3.68 2.13 0.00", "N -2.50 -4.32 0.00", "N -3.78 -2.18 0.00", "B -3.71 0.67 0.00", "O -2.56 -0.09 0.00", "N -3.68 2.13 0.00", "B -1.28 -3.55 0.00", "N 0.00 -4.25 0.00", "B -2.53 -1.46 0.00", "O -1.35 -2.17 0.00"], "landing_from_above": ["Cs 0.00 0.00 1.95", "B -2.44 2.89 0.06", "O -1.20 2.26 0.12", "B 1.28 -3.56 0.06", "N 2.50 -4.32 -0.01", "O 1.36 -2.17 0.11", "O 2.56 -0.10 0.11", "B 0.00 2.95 0.05", "O 1.20 2.26 0.12", "N 0.00 4.37 -0.05", "B 2.55 -1.47 0.05", "N 3.78 -2.18 -0.05", "B 3.72 0.67 0.06", "N 4.99 -0.01 -0.01", "B 2.44 2.89 0.06", "N 3.68 2.13 0.06", "N -2.50 -4.32 -0.01", "N -3.78 -2.18 -0.05", "B -3.72 0.67 0.06", "O -2.56 -0.10 0.11", "N -3.68 2.13 0.06", "B -1.28 -3.56 0.06", "N 0.00 -4.25 0.06", "B -2.55 -1.47 0.05", "O -1.36 -2.17 0.11"], "top_of_the_path": ["Cs 0.01 -0.01 0.17", "B -2.45 2.93 0.41", "O -1.19 2.37 0.61", "B 1.29 -3.58 -0.23", "N 2.51 -4.34 -0.19", "O 1.41 -2.22 -0.48", "O 2.63 -0.12 -0.48", "B 0.01 3.04 0.40", "O 1.23 2.36 0.42", "N 0.00 4.41 0.14", "B 2.60 -1.50 -0.45", "N 3.82 -2.20 -0.33", "B 3.75 0.67 -0.23", "N 5.01 -0.01 -0.19", "B 2.46 2.92 0.10", "N 3.68 2.12 -0.06", "N -2.52 -4.34 -0.02", "N -3.82 -2.21 0.14", "B -3.76 0.66 0.41", "O -2.65 -0.16 0.61", "N -3.69 2.13 0.39", "B -1.30 -3.59 0.10", "N 0.00 -4.25 -0.06", "B -2.62 -1.53 0.40", "O -1.43 -2.24 0.42"]}, "run_times": ["relaxation with r²SCAN+rVV10 in our DFT code (2 atoms): 4 s on 8 vCPUs (AMD EPYC).", "starting structures, relaxed by the learned potential PET-MAD-S 1.6 (68 atoms): 58 s on 4 vCPUs (AMD EPYC).", "r²SCAN+rVV10 relaxations in our DFT code, with searches for lower electronic states, 7 runs (68 to 69 atoms): 30 to 120 s each on 16 vCPUs (AMD EPYC, AMD EPYC 9755, Intel Xeon).", "a search for resting places and paths, by the learned potential PET-MAD-S 1.6 (69 atoms): 430 s on 8 vCPUs (AMD EPYC).", "r²SCAN+rVV10 climbing elastic band in our DFT code, with a search for lower electronic states at its top (69 atoms): 669 s on 16 vCPUs (Intel Xeon).", "single points in our DFT code, with searches for lower electronic states, by r²SCAN+rVV10, rev-vdW-DF2, RPBE, 4 runs (1 to 69 atoms): 61 to 1,234 s each on 16 vCPUs (AMD EPYC, Intel Xeon).", "HSE06+rVV10 single point in our DFT code, started from r²SCAN+rVV10's, with searches for lower electronic states, 4 runs (1 to 69 atoms): 16 to 26 s each on one H100.", "single points in our DFT code, with searches for lower electronic states, by r²SCAN+rVV10 (68 atoms): 40 s on 16 vCPUs (Intel Xeon).", "r²SCAN+rVV10 relaxation of the solid metal in our DFT code (1 atoms): 62 s on 8 vCPUs (Intel Xeon)."]}